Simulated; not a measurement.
{"film": "amorphous InGaZnO₄", "defect": "one H in an oxygen vacancy", "method": "Plane-wave PAW DFT in VASP 6.6.1, with the potentials In_d, Ga_d_GW, Zn, O and H, at 450 eV, in a periodic amorphous cell of about 72 metal atoms, made self-consistent at the one k-point (¼, ¼, ¼). Each run begins with a rough one in PBEsol, which in a charged cell gives a BRMIX warning, as it starts from neutral atoms. Every run is a single point at a structure that r²SCAN relaxed in our DFT code, in a cell that a learned potential had quenched. A defect's structure is a minimum from a search about one site. It needn't be the lowest there, nor its charge the stable one. The cell has one defect for about 100 O, and a uniform background cancels any charge. Its O are matched to the perfect film's by the least movement, which also names any vacant site, and a distance from the defect is from the nearest of that site and its H. r²SCAN and LAK are meta-GGAs, and HSE06 is a screened hybrid. A shift is a core electron's binding energy, as XPS sees it, less its element's mean in the perfect cell. An initial-state shift has no hole, and is that of the depth of r²SCAN's 1s level, for the metals too. A shift with the hole comes from the cost in total energy of taking an electron from one atom's O 1s, In 3d, Ga 2p or Zn 2p shell and out of the cell, while the valence electrons relax, without spin, and the atoms and the other core electrons are held. That cost less the 1s level's depth is set against its mean over eight O, or two atoms of that metal, drawn at random from the perfect cell, and the difference is added to the initial-state shift. A defect's cell is aligned with the perfect one on the levels of the half of the atoms that lie furthest from the defect. The atoms described are any hydroxyl's O, the nearest metal to any H on metal and, where electrons are trapped, the nearby metal or pair of metals whose spheres gain most s electrons in r²SCAN. Beside an H, those must also match the metals that hold the electrons in our DFT code. If that leaves no O or no metal, the most changed one is added, which is that within 4 Å whose 1s level the defect moves most, up or down. In, Ga and Zn count as bonded to O within 2.65, 2.35 and 2.5 Å, and to H within 2.45, 2.2 and 2.25, and H to O within 1.3.", "film's_making": "The film is modelled by 8 cubic, periodic and stoichiometric cells of 168 atoms, with no surface and no hydrogen of their own. A learned potential cooled each from a melt, at 10 K/ps from 1,900 to 700 K, at no pressure. r²SCAN relaxed the cells to zero pressure, though a cube keeps a shear stress of about 1 GPa, and aged them: it put a vacancy (neutral, and +2) or a proton at each O, or a hydride beside each metal atom, relaxed, undid that and relaxed again, and kept any form that was over 0.04 eV lower with no O–O or metal–metal bond. A wider search can still find lower ones. A sputtered or ALD film isn't made so, and its structure may differ.", "known_errors": "An initial-state shift can have the wrong sign beside a defect: in our first 450 or so defects, r²SCAN's hole added 0.4 to 1.0 eV at a hydroxyl, and took 0.3 to 1.0 eV from a metal with trapped electrons, 0.2 ± 0.1 from a hydride's metal and 0.1 ± 0.2 from an O beside a vacancy. Beside a charged defect that was alone, with no free carriers, the shifts would be roughly 0.2 eV higher for each positive charge and lower for each negative one, which can be 100% of them, and that isn't added. The few drawn atoms leave the zero of the shifts with a hole unsure by about 0.04 eV, or 8% of a shift of 0.5 eV. In five defects' cells, a cutoff of 600 eV or four k-points moved r²SCAN's shifts by at most 0.01 eV, or 2% of their mean size. Between gases, such shifts were within about 5% of those of PySCF with all electrons, though each metal had only two or three gases. No larger cell was tried, and no second code has repeated a film.", "lab_check": "Against hydroxyls' measured O 1s shifts in eight crystalline hydroxides and oxyhydroxides, r²SCAN's were 14% (0.16 eV) off on average, mostly too small, which passes our bar of 25%. LAK's and HSE06's were 12% off. In amorphous InGaZnO₄, ZnGa₂O₄ and ZnAl₂O₄, seven separations of O 1s from a metal's line, less the same in that metal's own oxide, were 92% (0.23 eV) off in r²SCAN, which misses that bar, though the sources themselves scatter by 0.1 to 0.3 eV. The shifts of metal–metal bonds in GaSe and InSe had the right sign and were 33% too small, but are too few for a test. No shift at a vacancy or a hydride was checked.", "series": "XPS shifts: single H atoms in oxygen vacancies in amorphous InGaZnO₄", "cell": {"name": "cell 3, site 99", "atoms_with_no_defect": "In24 Ga24 Zn24 O96", "side_Å": 12.92, "film's_density_g/cm³": 5.84}, "charge": "−1", "hydrogen_is": "H on metal", "metals_about_the_vacant_site_in_the_perfect_film": "InZn2", "atoms_within_4_Å_of_the_defect_or_described_below,_by_their_numbers_in_this_cell,_xyz_in_Å": "the vacant site: -0.22 -0.18 0.44; H 167: 0.00 0.00 0.00; Zn 53: -1.17 -0.62 -1.12; In 2: 1.01 1.58 0.61; Zn 65: -0.11 -0.27 2.79; O 85: 0.46 -1.99 2.11; O 138: -1.77 1.28 -1.55; O 76: -0.89 2.37 1.16; O 159: 1.62 0.70 2.39; O 75: -0.31 -1.55 -2.52; Ga 34: -2.37 1.86 0.10; O 153: 1.25 0.53 -2.80; Zn 57: 1.99 -1.21 -2.10; O 97: -1.96 0.35 3.03; O 74: 2.77 1.47 -0.51; Zn 54: -0.28 1.86 -2.71; O 82: -2.95 -1.41 -0.99; O 111: -1.53 -3.40 0.19; Ga 36: -0.77 -3.40 1.95; O 105: -3.72 0.83 0.75; O 140: 2.03 -2.88 -1.10; In 10: 2.37 -1.61 2.73; Zn 69: -1.44 2.24 3.16; Ga 38: -3.19 -2.73 0.26; Ga 29: -3.66 -0.12 2.34", "about_this_form": ["A wider search in r²SCAN has since found a lower form at this site and charge.", "Its H is bonded as at charge +1, and metals nearby trap the two further electrons. Except in Ga-rich films with no In, such forms nearly always lie over their site's form at +1 in HSE06, even with the Fermi level at the conduction edge."], "atoms": [{"line": "O 1s of atom 140", "is": "the most changed O within 4 Å", "neighbours_(and_how_many_O_each_metal_has)": "Zn at 1.95 Å (5 O), Zn at 2.00 Å (4 O), In at 2.05 Å (6 O)", "from_the_defect_Å": 3.69, "in_the_perfect_film": "Ga at 1.85 Å (4 O), Zn at 1.97 Å (5 O), In at 2.12 Å (5 O)", "moved_from_there_Å": 0.63, "initial-state_shift_in_r²SCAN_eV": -0.9, "of_which_the_change_from_the_perfect_film_eV": -0.93, "shift_with_the_hole_eV": {"r²SCAN": -1.09, "LAK": -1.11, "HSE06": -1.15}}, {"line": "Zn 2p of atom 53", "is": "the nearest metal to an H on metal", "neighbours": "O at 1.89, 1.95 and 2.04 Å; H at 1.74 Å; nearest metal Ga at 3.02 Å", "from_the_defect_Å": 1.74, "in_the_perfect_film": "O at 1.91, 1.93, 1.96 and 2.03 Å; nearest metal Ga at 2.92 Å", "moved_from_there_Å": 0.09, "initial-state_shift_in_r²SCAN_eV": 0.49, "of_which_the_change_from_the_perfect_film_eV": 0.9, "shift_with_the_hole_eV": {"r²SCAN": 0.2, "LAK": 0.21, "HSE06": 0.22}}, {"line": "Ga 2p of atom 36", "is": "a metal with a share of the trapped electrons", "neighbours": "O at 1.88, 1.90 and 1.92 Å; nearest metal Ga at 2.65 Å", "from_the_defect_Å": 3.6, "in_the_perfect_film": "O at 1.83, 1.85, 1.87 and 1.89 Å; nearest metal In at 3.02 Å", "moved_from_there_Å": 1.92, "s_electrons_gained_in_r²SCAN": 0.12, "initial-state_shift_in_r²SCAN_eV": -0.15, "of_which_the_change_from_the_perfect_film_eV": -0.16, "shift_with_the_hole_eV": {"r²SCAN": -0.71, "LAK": -0.74, "HSE06": -0.77}}], "other_atoms_within_4_Å": {"columns": "the atom (and its neighbours), its distance from the defect in Å, its initial-state shift in r²SCAN, and the change in that from the perfect film, in eV", "rows": ["In 2 (4 O and 1 H, was 5 O) 1.97 0.58 0.47", "Zn 65 (4 O, was 5 O) 2.35 0.33 0.36", "O 85 (InGaZn) 2.55 0.04 0.08", "O 138 (InGaZn2) 2.68 0.33 0.11", "O 76 (In2GaZn) 2.73 0.54 0.14", "O 159 (In3Zn) 2.82 0.09 0.41", "O 75 (InGaZn2) 2.98 -0.16 0.06", "Ga 34 (4 O) 2.99 0.17 0.04", "O 153 (In2Zn2) 3.11 -0.36 -0.08", "Zn 57 (5 O) 3.13 -0.11 -0.15", "O 97 (InGaZn2) 3.16 0.66 0.12", "O 74 (In4) 3.18 0.06 0.06", "Zn 54 (4 O) 3.30 0.23 0.11", "O 82 (Ga2Zn) 3.32 0.03 0.08", "O 111 (InGa2) 3.49 -0.30 -0.47", "O 105 (Ga2Zn) 3.66 0.12 0.00", "In 10 (5 O) 3.74 0.32 0.25", "Zn 69 (4 O) 3.84 0.14 0.08", "Ga 38 (4 O) 3.92 0.14 -0.24", "Ga 29 (4 O) 3.93 0.25 -0.14"]}, "initial-state_shifts_in_r²SCAN_of_the_cell's_95_O": {"mean_change_from_the_perfect_film_of_the_12_within_4_Å_eV": -0.04, "greatest_eV": {"here": 0.9, "at_the_same_sites_in_the_perfect_film": 1.0}, "number_over_+0.8_eV": {"here": 2, "at_the_same_sites_in_the_perfect_film": 2}}, "rough_addition_to_the_shifts_beside_the_defect_if_it_were_alone,_with_no_background_or_free_carriers,_as_a_point_charge_in_the_film's_calculated_static_permittivity_eV": -0.2, "mean_seconds_for_one_hole_on_16_vCPUs,_with_the_last_two_starting_from_r²SCAN's_orbitals": {"the start in PBEsol": 271, "r²SCAN": 496, "LAK": 526, "HSE06": 2872}, "run_times": ["r²SCAN ground state, with core levels and field gradients, in VASP, 2 runs (168 atoms): 440 to 898 s each on 16 vCPUs (AMD EPYC).", "single points with a core hole in r²SCAN, then LAK, then HSE06, in VASP, 3 runs (168 atoms): 3,821 to 4,526 s each on 16 vCPUs (AMD EPYC).", "LAK ground state, with core levels and field gradients, in VASP (168 atoms): 651 s on 16 vCPUs (AMD EPYC).", "HSE06 ground state, with core levels and field gradients, in VASP (168 atoms): 3,532 s on 16 vCPUs (AMD EPYC)."]}